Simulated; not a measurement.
{"formula": "CaBiO3", "space_group": "P2_1/c", "property": "band gap under pressure", "method": {"name": "r²SCAN, from cells of slightly less and more volume with the shape and atoms relaxed, at 0 K", "program": "dft", "known_error": "In our tests of r²SCAN on nine mostly stiff crystals without moments, the gap's dE/d ln V was on average 1.0 eV from the measured one and its dE/dP 7 meV per GPa, though a soft crystal's error per GPa can be many times that."}, "notes": ["The slopes leave out spin–orbit coupling, which can change them.", "The remaining notes are on the crystal's structure and ground state.", "With spin–orbit coupling a gap in r²SCAN is usually too narrow, so it needn't be nearer the real one than the gap without."], "caution": "Some of these results are doubtful; see the notes after them.", "values": {"gap_slope_with_pressure_meV_per_GPa": 1.6, "gap_slope_with_log_volume_eV": -0.2, "least_direct_gap_slope_with_log_volume_eV": -0.7, "hydrostatic_bulk_modulus_GPa": 123}, "structure": {"cell": {"a": 5.744, "b": 6.014, "c": 10.081, "beta": 124.41}, "sites": [["Ca", "4e", 0.228, 0.0566, 0.7445], ["Bi", "2a", 0, 0, 0], ["Bi", "2d", 0.5, 0, 0.5], ["O", "4e", 0.1395, 0.1807, 0.4393], ["O", "4e", 0.2458, 0.7087, 0.4213], ["O", "4e", 0.3971, 0.0692, 0.265]], "relaxed_in": "r²SCAN", "starting_structure": "a calculated one from the Open Quantum Materials Database"}, "ground_state": {"method": "r²SCAN", "program": "dft", "energy_above_hull_meV_per_atom": 20, "band_gap_eV": 1.03, "band_gap_with_spin_orbit_eV": 0.93, "magnetic_order": "none"}, "notes_on_the_results": {"notes": ["With 2% less and more volume (steps of 0.02 in ln V), and the shape and atoms relaxed, the pressure changes by +2.57 and −2.36 GPa, which is a bulk modulus of 123 GPa. Each 1% of volume changes a by 0.35%, b by 0.24% and c by 0.39%, and the angles too.", "The r²SCAN gap changes by +6 meV when squeezed and by −2 meV when stretched, so dE/d ln V is −0.20 eV and dE/dP is 1.6 meV per GPa. The two sides differ, so that slope is rough.", "The least direct gap changes by +14 meV when squeezed and by −14 meV when stretched, so its dE/d ln V is −0.70 eV and its dE/dP is 5.6 meV per GPa.", "A slope of under 1 eV in the volume is within the method's error, so even its sign is unsure.", "The remaining notes are on the crystal's structure and ground state.", "The crystal's relaxation began in space group P2_1 with 20 atoms in the primitive cell, and ended within 0.03 Å of the higher symmetry of space group P2_1/c.", "The crystal lies 20 meV per atom above another structure of this formula, one from OQMD in space group R3.", "At its size, the gap in r²SCAN is typically 20 to 40% too narrow, by our tests, and can be under half the real one."]}, "run_times": {"this_property": ["r²SCAN relaxation in a fixed cell, 7 runs (20 atoms, 140 k-points): from 17 s (4 steps) to 60 s (6 steps) on 16 vCPUs (AMD EPYC), summing to 4.5 min.", "r²SCAN single point with band energies, 3 runs (20 atoms, 36 k-points, bands at 57 k-points): 15 to 18 s each on 16 vCPUs (AMD EPYC), summing to 48 s.", "Together these used 85 vCPU-minutes."]}}